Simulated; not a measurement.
{"formula": "Ba2SnOF6", "space_group": "Cc", "property": "piezoelectric response", "method": {"name": "r²SCAN, from the Berry phases and stresses of strained cells, the Born charges and the vibrations at Γ, at 0 K", "program": "dft", "known_error": "In our tests of r²SCAN on three crystals like wurtzite, d₃₃ was 2 to 20% from the measured one, and a soft crystal's coefficients, or those whose electrons' and atoms' parts largely cancel, can be much further off."}, "notes": ["The coefficients are the independent ones of one domain, in Voigt's notation, with x along a and y in the plane of a and b. e is for a held strain, and d for a free crystal. Both change sign in the inverted crystal.", "The values leave out spin–orbit coupling.", "The remaining notes are on the crystal's structure and ground state.", "The gap of a halide in r²SCAN is typically 25 to 35% too narrow, by our tests."], "structure": {"cell": {"a": 11.584, "b": 9.526, "c": 7.206, "beta": 126.39}, "sites": [["Ba", "4a", 0, 0.1172, 0], ["Ba", "4a", 0.2077, 0.3252, 0.6569], ["Sn", "4a", 0.3835, 0.0018, 0.5587], ["O", "4a", 0.3818, 0.0805, 0.8071], ["F", "4a", 0.0113, 0.1416, 0.379], ["F", "4a", 0.0715, 0.4003, 0.1879], ["F", "4a", 0.1883, 0.0905, 0.8976], ["F", "4a", 0.2838, 0.1834, 0.3826], ["F", "4a", 0.3218, 0.4603, 0.0492], ["F", "4a", 0.4918, 0.1723, 0.2355]], "relaxed_in": "r²SCAN", "starting_structure": "a guess, made by putting other elements into another crystal's structure, and relaxing or resizing it with learned potentials"}, "values": {"largest_longitudinal_e_C_per_m2": 0.22, "largest_longitudinal_d_pC_per_N": 3.7, "largest_shear_d_pC_per_N": 6.7, "size_of_hydrostatic_d_pC_per_N": 1.7, "largest_longitudinal_g_mV_m_per_N": 43.1, "largest_thickness_coupling_k2_percent": 0.6, "largest_shear_thickness_coupling_k2_percent": 1.3, "largest_clamped_film_e31f_C_per_m2": 0.24, "largest_harvesting_figure_GPa": 0.68, "e_C_per_m2": {"e11": 0.13, "e12": 0.09, "e13": -0.04, "e15": -0.11, "e24": -0.15, "e26": 0.1, "e31": -0.07, "e32": -0.14, "e33": 0.02, "e35": -0.09}, "d_pC_per_N": {"d11": 0.4, "d12": 2.5, "d13": -2.3, "d15": -4.9, "d24": -5.4, "d26": 3.8, "d31": -1.0, "d32": -1.2, "d33": 0.6, "d35": -2.8}, "elastic_constants_GPa": {"C11": 92.2, "C12": 42.5, "C13": 39.9, "C22": 89.0, "C23": 50.2, "C33": 118, "C44": 30.7, "C55": 31.6, "C66": 30.1, "C15": -16.0, "C25": 6.4, "C35": -17.1, "C46": 3.5}}, "ground_state": {"method": "r²SCAN", "program": "dft", "energy_above_hull_meV_per_atom": 4, "magnetic_order": "none"}, "notes_on_the_results": {"notes": ["The longitudinal e is largest in size along (x, y, z) = (−0.57, 0.73, 0.36), at −0.22 C/m². Of that, +0.04 comes from the electrons with the atoms held, and −0.26 from the atoms' shifts, to which the vibration at 105 cm⁻¹ (45% Ba and 42% F, by kinetic energy) gives −0.14.", "A plate's most nearly longitudinal thickness vibration has a coupling k² of up to 0.6%, with the plate's normal along (x, y, z) = (−0.50, 0.80, 0.33). Along it, the static permittivity with the cell held is 9.5, and the stiffness against stretching is 96 GPa. A shear thickness vibration's k² is up to 1.3%, with the normal along b. Its motion is along (x, y, z) = (0.75, 0.00, −0.66), with an e of 0.17 C/m² in size and a stiffness at zero field of 26.9 GPa. The static permittivity along that normal is 9.7.", "In a film that its substrate holds in the plane, the transverse coefficient e₃₁,f, which is the charge on its faces for a stretch in the plane, is up to 0.24 C/m² in size, with the film's normal along (x, y, z) = (−0.08, 0.89, 0.45). With that normal, e₃₁,f is +0.24 C/m² for a stretch along (x, y, z) = (−0.39, −0.44, 0.81), against +0.02 for one across that. Of the +0.24, −0.06 comes from the electrons with the atoms held, and +0.30 from the atoms' shifts, to which the vibration at 105 cm⁻¹ (45% Ba and 42% F, by kinetic energy) gives +0.25. The harvesting figure e₃₁,f²/ε is up to 0.68 GPa, with the normal along (x, y, z) = (−0.12, 0.90, 0.43), where the film's relative permittivity is 9.7.", "In size, the largest longitudinal d is 3.7 pC/N, along (x, y, z) = (−0.52, 0.79, 0.34). The largest voltage coefficient g of a plate with electrodes on its faces, which is d over the free crystal's permittivity, both along its normal, is 43.1 mV m/N, along (x, y, z) = (−0.51, 0.78, 0.35). The largest shear coefficient of any cut is 6.7 pC/N in size, with the field along (x, y, z) = (0.80, 0.55, 0.24), and the shear in a plane that contains the field. The hydrostatic coefficient, which is the polarisation that an equal pressure on all sides gives, is 1.7 pC/N in size."]}, "run_times": {"this_property": ["r²SCAN DFPT Γ-point phonons, permittivity and Born charges with their ground state (20 atoms, 32 k-points, further k-points of its own for the field's response): 51 s on 16 vCPUs (AMD EPYC).", "r²SCAN single point with Berry-phase polarisation, 5 runs (20 atoms, 4×4×4 k-mesh): 48 to 53 s each on 4 vCPUs (Intel Xeon), summing to 4.2 min.", "r²SCAN single point with Berry-phase polarisation, 4 runs (20 atoms, 4×4×4 k-mesh): 19 to 33 s each on 16 vCPUs (Intel Xeon), summing to 1.7 min.", "Together these used 58 vCPU-minutes."]}}